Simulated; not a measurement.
{"formula": "Mn3Cr(PO4)4", "space_group": "Pm", "property": "relaxed structure and formation energy", "method": {"name": "r²SCAN+U (U = 1.7 eV on Mn and 1 eV on Cr)", "program": "dft", "known_error": "On oxides and halides with a U in our tests, it missed measured formation enthalpies by 0.03 eV per atom and volumes by 1% on average. Its competing phases and elements may have used any of our builds. Put on one zero, their energies agreed within 0.13 meV per atom in nine of ten, but about one magnetic run in fifty ended in another state."}, "notes": ["A learned potential took the relaxation's first steps, and DFT finished it. No distortion of lower symmetry was looked for, except any that an order of spins or orbitals brings, so the crystal may be unstable against one.", "The hull is built from a list of measured and predicted phases of these elements, in the same method. Most of those were relaxed by a learned potential and then loosely by DFT, which in a few left the potential's cell as it was.", "The energies of the metals with a U, and of O₂, F₂ and Cl₂, each have a shift that is fitted to measured formation enthalpies.", "A label such as Mn1 counts that element's sites, in the structure's order.", "The formation energy is relative to Mn's fitted energy, Cr's fitted energy, black P (measured enthalpies usually start from red P or else from white P, which lies higher) and O₂'s fitted energy.", "Our list of phases has no other structure of this formula, so none was compared.", "In our tests on oxides, the gap in r²SCAN with a U missed measured ones by 0.5 eV on average, and was about as often too wide as too narrow.", "r²SCAN+U can choose the wrong magnetic order, or give one to a crystal that really has none."], "caution": "Some of these results are doubtful; see the notes after them.", "values": {"formation_energy_eV_per_atom": -2.349, "energy_above_hull_meV_per_atom": 23, "band_gap_eV": 1.3, "gap_is_direct": false, "least_direct_gap_eV": 1.33, "density_g_per_cm3": 3.67, "volume_Å3_per_atom": 11.24, "magnetic_order": "ferrimagnetic", "kind_of_order_is_decided_in_this_method": true, "net_moment_μB_per_formula_unit": 1.0, "dimensions_of_bonding": 3, "is_polar": true, "nearest_neighbours_Å": {"P–O": 1.5, "Mn–O": 1.84, "Cr–O": 1.92}, "neighbours": {"Mn1, Mn2 and Mn3": "6 O (4 at 1.84 to 2.03 and 2 at 2.27 to 2.28 Å) [MnO₆ octahedron, uneven bonds, angles 64 to 122°]", "Cr": "6 O at 1.92 to 2.07 Å [CrO₆ octahedron, angles 69 to 114°]", "P1, P2, P3 and P4": "4 O at 1.50 to 1.57 Å", "O1, O2, O3, O4, O6 and O8": "1 P at 1.52 to 1.54 Å and 1 Mn at 1.84 to 1.90 Å (P–O–Mn 131 to 137°)", "O5 and O7": "1 P at 1.50 to 1.51 Å and 1 Cr at 1.92 to 1.93 Å (P–O–Cr 136°)", "O9 and O11": "1 P at 1.55 Å and 2 Mn (1 at 1.98 to 1.99 and 1 at 2.27 to 2.28 Å)", "O10": "1 P at 1.57 Å, 1 Mn at 2.03 Å and 1 Cr at 2.07 Å", "O12": "1 P at 1.56 Å, 1 Cr at 2.03 Å (P–O–Cr 126°) and 1 Mn at 2.28 Å"}, "shortest_distances_of_other_pairs_Å": {"Mn–Cr": 3.73, "Mn–Mn": 3.83}, "lowest_mixture_of_other_formulas": [{"formula": "MnPO4", "space_group": "P2_1/c", "share_of_atoms": 0.75, "formation_energy_eV_per_atom": -2.34, "structure_is_by_analogy": true}, {"formula": "CrPO4", "space_group": "Imma", "share_of_atoms": 0.25, "formation_energy_eV_per_atom": -2.47, "structure_is_from": "the Materials Project"}], "energy_above_that_mixture_meV_per_atom": 23}, "structure": {"cell": {"a": 4.769, "b": 5.852, "c": 9.665, "beta": 90.91}, "sites": [["Mn", "1a", 0, 0, 0], ["Mn", "1a", 0.338, 0, 0.4948], ["Mn", "1b", 0.4971, 0.5, 0.9334], ["Cr", "1b", 0.8627, 0.5, 0.441], ["P", "1a", 0.5194, 0, 0.8108], ["P", "1a", 0.8077, 0, 0.3094], ["P", "1b", 0.0307, 0.5, 0.1226], ["P", "1b", 0.3088, 0.5, 0.6231], ["O", "1a", 0.1268, 0, 0.3333], ["O", "1a", 0.2041, 0, 0.8362], ["O", "1a", 0.5638, 0, 0.6543], ["O", "1a", 0.7589, 0, 0.153], ["O", "1b", 0.0867, 0.5, 0.2772], ["O", "1b", 0.2509, 0.5, 0.7773], ["O", "1b", 0.6198, 0.5, 0.5995], ["O", "1b", 0.7131, 0.5, 0.0955], ["O", "2c", 0.1753, 0.2952, 0.0507], ["O", "2c", 0.1502, 0.2985, 0.5479], ["O", "2c", 0.6703, 0.2051, 0.8799], ["O", "2c", 0.6654, 0.2077, 0.3801]], "relaxed_in": "r²SCAN+U (U = 1.7 eV on Mn and 1 eV on Cr)", "before_relaxation": {"source": "a calculated one from the Materials Project", "space_group": "Pm", "cell": {"a": 4.863, "b": 5.972, "c": 9.857, "beta": 90.72}, "sites": [["Mn", "1a", 0, 0, 0], ["Mn", "1a", 0.3661, 0, 0.4958], ["Mn", "1b", 0.4971, 0.5, 0.9321], ["Cr", "1b", 0.8938, 0.5, 0.4399], ["P", "1a", 0.5154, 0, 0.8143], ["P", "1a", 0.841, 0, 0.3137], ["P", "1b", 0.0248, 0.5, 0.1176], ["P", "1b", 0.3433, 0.5, 0.6189], ["O", "1a", 0.1575, 0, 0.3325], ["O", "1a", 0.2021, 0, 0.8343], ["O", "1a", 0.5736, 0, 0.6609], ["O", "1a", 0.7802, 0, 0.1603], ["O", "1b", 0.0936, 0.5, 0.2689], ["O", "1b", 0.2725, 0.5, 0.7698], ["O", "1b", 0.6519, 0.5, 0.5997], ["O", "1b", 0.7098, 0.5, 0.0964], ["O", "2c", 0.1661, 0.2988, 0.0441], ["O", "2c", 0.1878, 0.3016, 0.5432], ["O", "2c", 0.6625, 0.2015, 0.8849], ["O", "2c", 0.7017, 0.2043, 0.3854]]}}, "notes_on_the_results": {"notes": ["Through their 6 O, Mn1 and Mn3 each share an edge with 1 P, and corners with 4 Mn (Mn–O–Mn 128 to 129°) and 4 P. Through its 6 O, Mn2 shares an edge with 1 P, and corners with 4 Cr and 4 P. Through its 6 O, Cr shares an edge with 1 P, and corners with 4 Mn and 4 P. Through its 4 O, each P shares edges with 0 to 1 Mn and 0 to 1 Cr, and corners with 2 to 4 Mn and 0 to 2 Cr.", "In rougher runs, whose k-points may differ, another magnetic order lies only 2.3 meV per Mn or Cr atom above the one that is given, and has a gap in r²SCAN+U that is about 0.4 eV narrower.", "Occupations of the d shells' natural orbitals, out of 1 for each spin, with U = 1 eV on Cr and 1.7 eV on Mn: Mn1, majority 0.99 × 4, 0.42 and minority 0.23, 0.12, 0.09, 0.07, 0.06; Mn2, majority 0.99 × 4, 0.42 and minority 0.23, 0.12, 0.09, 0.07, 0.06; Mn3, majority 0.99 × 4, 0.42 and minority 0.23, 0.12, 0.08, 0.07, 0.06; Cr, majority 0.98 × 3, 0.28, 0.25 and minority 0.23, 0.20, 0.09, 0.08 × 2.", "The electrons with a U may settle in several states, and this is the lowest that a search found in this cell.", "The band gap runs from the top of the valence bands at the zone-boundary point k = (0.5, 0, 0) in the minority spin to the bottom of the conduction bands at the zone-boundary point k = (0.5, 0, 0) in the other. The least direct gap within one spin lies at the zone-boundary point k = (0.5, 0, 0). Here k is in the reciprocal axes of the conventional cell."]}, "run_times": {"relaxation_and_ground_state": ["The learned potential PET-OMat, first guess at the structure, which DFT may not use (24 atoms): 18 s on 4 vCPUs (AMD EPYC).", "r²SCAN+U single point, 27 runs (spin-polarised): from 24 s (24 atoms, 24 k-points, light settings) to 2.8 min (24 atoms, 72 k-points, light settings) on 4 vCPUs, summing to 28 min.", "r²SCAN+U single point, 15 runs (spin-polarised): from 13 s (24 atoms, 48 k-points, light settings) to 2.0 min (48 atoms, 84 k-points) on 16 vCPUs, summing to 7.8 min.", "r²SCAN+U single point, 5 runs (48 atoms, spin-polarised, light settings): from 4 s (32 k-points) to 4 s (36 k-points) on one H100 GPU, summing to 20 s.", "r²SCAN+U search for the lowest filling of the orbitals, 2 runs (24 atoms, 12 k-points, spin-polarised, light settings): 48 to 67 s each on 4 vCPUs.", "r²SCAN+U relaxation, 3 runs (spin-polarised): from 25 s (24 atoms, 36 k-points, 5 steps) to 75 s (24 atoms, 72 k-points, 7 steps) on 16 vCPUs (AMD EPYC), summing to 2.4 min.", "r²SCAN+U single point with band energies, 2 runs (24 atoms, 168 k-points, spin-polarised): 30 s (bands at 10 k-points) and 71 s (bands at 94 k-points) on 16 vCPUs.", "Together these used 5.2 vCPU-hours and 20 s of an H100."]}}